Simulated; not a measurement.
{"formula": "ZnFe(CO3)2", "space_group": "P-1", "property": "band gap", "method": {"name": "HSE06, without phonons or spin–orbit coupling", "program": "dft", "known_error": "In our tests on 44 magnetic insulators of 3d metals, HSE06 missed the measured gap, mostly an edge of absorption, by 0.7 eV on average, and was usually too wide."}, "notes": ["Whether the gap is direct is judged in the zone of the magnetic cell, which is twice as large as the crystal's primitive cell and folds its bands.", "Excitations within a partly filled d shell can absorb light far below this gap.", "The remaining notes are on the crystal's structure and ground state.", "The crystal's structure is within 0.1 Å of space group R-3.", "r²SCAN+U can choose the wrong magnetic order, or give one to a crystal that really has none.", "With a U, an order of the d orbitals can distort a crystal far more than it really does."], "values": {"band_gap_eV": 3.96, "gap_type": "indirect", "least_direct_gap_eV": 4.0, "sizes_of_the_largest_moments_within_atomic_spheres_μB": {"Fe": 3.51}}, "structure": {"cell": {"a": 4.652, "b": 4.683, "c": 5.722, "alpha": 90.5, "beta": 113.71, "gamma": 119.7}, "sites": [["Zn", "1a", 0, 0, 0], ["Fe", "1g", 0, 0.5, 0.5], ["C", "2i", 0.4957, 0.7489, 0.245], ["O", "2i", 0.2233, 0.474, 0.2472], ["O", "2i", 0.2267, 0.2481, 0.7546], ["O", "2i", 0.4904, 0.0206, 0.2451]], "relaxed_in": "r²SCAN+U (U = 2.5 eV on Fe)", "starting_structure": "a calculated one, made by putting other elements into a structure from the Materials Project or the Crystallography Open Database and relaxing it with the learned potential PET-OMat"}, "ground_state": {"method": "r²SCAN+U", "program": "dft", "energy_above_hull_meV_per_atom": 0, "band_gap_eV": 3.29, "magnetic_order": "antiferromagnetic"}, "notes_on_the_results": {"notes": ["The remaining notes are on the crystal's structure and ground state.", "The crystal's relaxation began in space group R-3 with 10 atoms in the primitive cell, and didn't keep that symmetry."]}, "run_times": {"this_property": ["HSE06 single point with band energies (20 atoms, 36 k-points, bands at 6 k-points, spin-polarised): 71 s on 16 vCPUs (AMD EPYC)."]}}